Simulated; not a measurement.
{"formula": "Ni2RhTe2", "space_group": "P2_1/m", "property": "relaxed structure and formation energy", "method": {"name": "r²SCAN", "program": "our DFT code", "known_error": "On compounds other than oxides and halides in our tests, it missed measured formation enthalpies by 0.06 eV per atom and volumes by 1.6% on average. Its competing phases and elements may have used any of our builds. Put on one zero, their energies agreed within 0.13 meV per atom in nine of ten, but about one magnetic run in fifty ended in another state."}, "notes": ["A learned potential took the relaxation's first steps, and DFT finished it. No distortion of lower symmetry was looked for, except any that an order of spins or orbitals brings, so the crystal may be unstable against one.", "The values with spin–orbit coupling rest on a further run, with no atom moved. All the others leave it out. In our tests on six compounds, our DFT code and VASP differed by 0.01 eV per atom on average in the coupling's effect on the formation energy.", "The hull is built from a list of measured and predicted phases of these elements, in the same method. Most of those were relaxed by a learned potential and then loosely by DFT, which in a few left the potential's cell as it was.", "In our tests the cohesive energies of 22 transition metals missed by 0.4 eV per atom on average, and a compound carries its elements' errors in proportion.", "The states at the Fermi level are averaged over about 0.1 eV.", "A label such as Ni1 counts that element's sites, in the structure's order.", "The formation energy is relative to ferromagnetic fcc Ni, fcc Rh and trigonal Te.", "Our list of phases has no other structure of this formula, so none was compared."], "values": {"formation_energy_eV_per_atom": -0.205, "energy_above_hull_meV_per_atom": 87, "cohesive_energy_eV_per_atom": 4.06, "band_gap_eV": 0.0, "states_at_fermi_level_per_eV_per_atom": 0.47, "unenhanced_sommerfeld_coefficient_mJ_per_K2_per_mol_of_atoms": 1.11, "density_g_per_cm3": 8.74, "volume_Å3_per_atom": 18.07, "magnetic_order": "none", "formation_energy_with_spin_orbit_eV_per_atom": -0.194, "band_gap_with_spin_orbit_eV": 0.0, "states_at_fermi_level_with_spin_orbit_per_eV_per_atom": 0.48, "dimensions_of_bonding": 3, "is_polar": false, "nearest_neighbours_Å": {"Ni–Te": 2.5, "Rh–Te": 2.57}, "neighbours": {"Ni1": "4 Te (3 at 2.52 and 1 at 2.53 Å), 4 Ni (2 at 2.66 and 2 at 2.69 Å) and 1 Rh at 2.79 Å [NiTe₄ tetrahedron, angles 95 to 117°]", "Ni2": "4 Te (1 at 2.50, 2 at 2.52 and 1 at 2.54 Å), 4 Ni (2 at 2.66 and 2 at 2.78 Å) and 3 Rh (2 at 2.81 and 1 at 2.90 Å) [NiTe₄ tetrahedron, angles 99 to 116°]", "Rh": "5 Te (1 at 2.57, 2 at 2.75 and 2 at 2.78 Å), 4 Ni (1 at 2.79, 2 at 2.81 and 1 at 2.90 Å) and 2 Rh at 3.09 Å [1 more Te at 3.70 Å]", "Te1": "4 Ni (1 at 2.50 and 3 at 2.52 Å) and 3 Rh (1 at 2.57 and 2 at 2.75 Å)", "Te2": "4 Ni (2 at 2.52, 1 at 2.53 and 1 at 2.54 Å) and 2 Rh at 2.78 Å"}, "lowest_mixture_of_other_formulas": [{"formula": "NiRh2Te4", "space_group": "Fd-3m", "share_of_atoms": 0.7, "formation_energy_eV_per_atom": -0.417, "structure_is_by_analogy": true}, {"formula": "Ni", "share_of_atoms": 0.3}], "energy_above_that_mixture_meV_per_atom": 87}, "structure": {"cell": {"a": 6.236, "b": 3.827, "c": 7.603, "beta": 85.03}, "sites": [["Ni", "2e", -0.0091, 0.25, 0.1252], ["Ni", "2e", 1.007, 0.25, 0.6319], ["Rh", "2e", 0.6619, 0.25, 0.3988], ["Te", "2e", 0.2574, 0.25, 0.3565], ["Te", "2e", 0.2736, 0.25, 0.8664]], "relaxed_in": "r²SCAN", "before_relaxation": {"source": "a calculated one from the Open Quantum Materials Database", "space_group": "P2_1/m", "cell": {"a": 6.252, "b": 3.854, "c": 7.614, "beta": 91.18}, "sites": [["Ni", "2e", 0.0064, 0.25, 0.1203], ["Ni", "2e", 0.9916, 0.25, 0.6368], ["Rh", "2e", 0.7019, 0.25, 0.3687], ["Te", "2e", 0.2763, 0.25, 0.3779], ["Te", "2e", 0.2786, 0.25, 0.8844]]}}, "notes_on_the_results": {"notes": ["Through its 4 Te, Ni1 shares edges with 4 Ni and 1 Rh, and corners with 4 Ni (Ni–Te–Ni 95 to 101°) and 7 Rh. Through its 4 Te, Ni2 shares edges with 4 Ni and 3 Rh, and corners with 4 Ni (Ni–Te–Ni 95 to 101°) and 5 Rh. Through its 5 Te, Rh shares edges with 4 Ni and 4 Rh, and corners with 12 Ni.", "No lower state came from starting with parallel or opposed spins."]}, "run_times": {"relaxation_and_ground_state": ["The learned potential PET-OMat, first guess at the structure, which DFT may not use (10 atoms): 11 s on 4 vCPUs (AMD EPYC).", "Our DFT code, r²SCAN single point, 2 runs (10 atoms): 26 s (240 k-points, light settings) and 62 s (48 k-points, spin-polarised) on 4 vCPUs (Intel Xeon).", "Our DFT code, r²SCAN single point, 22 runs: from 6 s (10 atoms, 240 k-points, spin-polarised, light settings) to 77 s (20 atoms, 120 k-points, spin-polarised, light settings) on 16 vCPUs, summing to 11 min.", "Our DFT code, r²SCAN relaxation, 6 runs: from 16 s (10 atoms, 210 k-points, 5 steps) to 1.7 min (20 atoms, 100 k-points, spin-polarised, 10 steps) on 16 vCPUs, summing to 5.4 min.", "Our DFT code, r²SCAN single point, 19 runs (spin-polarised, light settings): from 1.9 min (20 atoms, 120 k-points) to 4.8 min (10 atoms, 240 k-points) on 16 vCPUs, summing to 55 min.", "Our DFT code, r²SCAN single point with band energies (10 atoms, 240 k-points, bands at 356 k-points): 27 s on 16 vCPUs (Intel Xeon).", "Our DFT code, r²SCAN single point with density of states (10 atoms, 96 k-points, 768-point k-mesh for the density of states): 27 s on 16 vCPUs (Intel Xeon).", "Our DFT code, r²SCAN+SOC single point with density of states (10 atoms, 96 k-points, 768-point k-mesh for the density of states): 67 s on 16 vCPUs (Intel Xeon).", "Together these used 20 vCPU-hours."]}}